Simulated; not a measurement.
{"formula": "Mn5B2P", "space_group": "I4/mcm", "property": "Bader charges", "method": {"name": "r²SCAN, with Bader's analysis of the density", "program": "our DFT code", "known_error": "In our tests on over 100 crystals, our DFT code's and VASP's mean charges of an element differed by 0.01 e in the median, and by about 0.3 e at most, in perchlorates, where our DFT code's match a calculation with all the electrons."}, "notes": ["Sites are numbered by element in the order of the structure's list, and are given only where an element's atoms differ by 0.05 e or more.", "A Bader charge is not an oxidation state: in a salt it's usually smaller, and in an alloy it also counts how the atoms share the space.", "Our own script averages the atoms' charges, and gives any maximum of the density on a bond between two like atoms of a non-metal or metalloid to those atoms.", "Electrons between the atoms, as in an electride, count as an atom's unless the density has a maximum there.", "The remaining notes are on the crystal's structure and ground state.", "r²SCAN can give a metal moments that are too large, or that the real one lacks, and can choose the wrong order."], "values": {"mean_charges_e": {"Mn": 0.57, "B": -0.83, "P": -1.2}, "charges_of_unlike_sites_e": {"Mn1": 0.43, "Mn2": 0.6}, "mean_basin_volumes_Å3": {"Mn": 9.6, "B": 8.4, "P": 14.6}}, "structure": {"cell": {"a": 5.538, "c": 10.367}, "sites": [["Mn", "4c", 0, 0, 0], ["Mn", "16l", 0.1702, 0.6702, 0.1389], ["B", "8h", 0.3818, 0.8818, 0], ["P", "4a", 0, 0, 0.25]], "relaxed_in": "r²SCAN", "starting_structure": "a calculated one from the Materials Project"}, "ground_state": {"method": "r²SCAN", "program": "our DFT code", "energy_above_hull_meV_per_atom": 10, "magnetic_order": "ferromagnetic"}, "run_times": {"this_property": ["Our DFT code, r²SCAN single point with Bader charges (16 atoms, 600 k-points, spin-polarised): 45 s on 16 vCPUs (Intel Xeon)."]}}